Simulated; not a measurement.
{"formula": "ScGaTe2", "space_group": "R-3m", "property": "orbital make-up of the electronic states", "method": {"name": "r²SCAN+rVV10, with Löwdin's projections of the states", "program": "our DFT code", "known_error": "In our tests on 61 crystals, our DFT code and VASP agreed within 0.05 eV on a centre and 1 point on a share nine times in ten, but another choice of orbitals often changes a share by 10 to 60% of itself, and typically moves a centre by 0.1 eV, or by 0.3 for an early metal's d and 0.7 for a metal's p."}, "notes": ["Our DFT code projects the states on free atoms' orbitals, made orthogonal by Löwdin's method, and our own script averages over energy, so counts and shares are approximate.", "A shell's centre is the mean energy of the middle 80% of its filled states, over all its element's atoms, and its marks are the means around their 10% and 90% points. Its count includes its share of the bonds, so a formally empty shell has one too.", "Energies are from the Fermi level, and states are counted down to −17 eV. A shell may have gaps between its marks, so its centre is a mean and needn't be a level. Weight in a distant band can pull a mark far out, and the centre too.", "Densities of states are of both spins, and are converged to about 5%, except beside narrow peaks and in dips. Those at the Fermi level are averaged over about 0.1 eV, so beside a steep edge they take in its tail.", "The rest of the states lies in shells that aren't named, such as most elements' outer s, or in no orbital, as between the atoms. Most metals' empty p shells aren't projected on, so their neighbours' counts and shares take in part of that weight.", "The d shell of Sc is wide enough to take in part of the neighbours' states, so its weight in the filled states and at the Fermi level can be too high.", "These states are calculated without spin–orbit coupling, which would split Te 5p."], "values": {"filled_shells": {"Sc 3d": {"electrons_per_atom": 1.7, "centre_eV": -3.1, "lower_mark_eV": null, "upper_mark_eV": -1.4}, "Ga 4s": {"electrons_per_atom": 1.8, "centre_eV": -4.93, "lower_mark_eV": -7.7, "upper_mark_eV": -1.4}, "Ga 4p": {"electrons_per_atom": 1.3, "centre_eV": null, "lower_mark_eV": null, "upper_mark_eV": -2.7}, "Te 5s": {"electrons_per_atom": 1.7, "centre_eV": -12.03, "lower_mark_eV": -12.6, "upper_mark_eV": -10.1}, "Te 5p": {"electrons_per_atom": 4.5, "centre_eV": -3.55, "lower_mark_eV": -5.9, "upper_mark_eV": -2.0}}, "states_at_the_fermi_level_per_eV_per_atom": 0.12, "mean_states_per_eV_per_atom_in_ranges_from_the_fermi_level": {"−1.5 to 0 eV": 0.13, "−0.3 to 0 eV": 0.037, "0 to 0.3 eV": 0.36, "0 to 1.5 eV": 1.13}, "shares_at_the_fermi_level_percent": {"Sc 3d": 75, "Te 5p": 10, "Ga 4s": 4, "Ga 4p": 1, "Te 5s": 1, "the rest": 9}, "states_at_the_fermi_level_per_eV_per_atom_of_its_element": {"Sc 3d": 0.36, "Ga 4s": 0.017, "Ga 4p": 0.005, "Te 5s": 0.002, "Te 5p": 0.024}}, "structure": {"cell": {"a": 4.164, "c": 22.072}, "sites": [["Sc", "3a", 0, 0, 0], ["Ga", "3b", 0, 0, 0.5], ["Te", "6c", 0, 0, 0.2564]], "relaxed_in": "r²SCAN+rVV10", "starting_structure": "a calculated one from the Alexandria database"}, "ground_state": {"method": "r²SCAN+rVV10", "program": "our DFT code", "energy_above_hull_meV_per_atom": 87, "magnetic_order": "none"}, "notes_on_the_results": {"notes": ["Part of Ga 4p lies far down, among the s bands, which pull its lower mark down to −12.2 eV, and can pull its centre too, which comes out at −5.69 eV, so neither is given as a value.", "Part of Sc 3d lies far down, among the s bands, which pull its lower mark down to −7.8 eV, so that isn't given as a value.", "Within 1.5 eV of the Fermi level the density of states, per eV and atom and averaged over about 0.1 eV, is highest (2.16) at +1.20 eV. Within 1.5 eV of the Fermi level it is lowest (0.026) at −0.20 eV."]}, "run_times": {"this_property": ["Our DFT code, r²SCAN+rVV10 single point with density of states (4 atoms, 10×10×10 k-mesh, 18×18×18 k-mesh for the density of states): 14 s on 16 vCPUs (AMD EPYC)."]}}